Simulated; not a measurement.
{"formula": "CdCoP4O12", "space_group": "C2/c", "property": "magnetic ground state among collinear orders", "method": {"name": "r²SCAN+U (U = 2.3 eV on Co)", "program": "dft", "known_error": "On oxides and halides with a U in our tests, it told rightly whether a magnet has a net moment or is an antiferromagnet in 158 of 184, missed measured ordered moments by 0.3 μB on average, and gave an order to 10 of 11 that really have none. Its competing phases and elements may have used any of our builds. Put on one zero, their energies agreed within 0.13 meV per atom in nine of ten, but about one magnetic run in fifty ended in another state."}, "notes": ["The moments are spins alone, and a site's is that within a sphere whose radius is about 0.4 of its atom's shortest bond.", "In our tests on oxides, the gap in r²SCAN with a U missed measured ones by 0.5 eV on average, and was about as often too wide as too narrow."], "caution": "Some of these results are doubtful; see the notes after them.", "values": {"magnetic_order": "antiferromagnetic", "kind_of_order_is_decided_in_this_method": true, "net_moment_μB_per_formula_unit": 0.0, "site_moments_μB": {"Co": [2.64, -2.64]}, "list_of_orders": [{"order": "spins opposed in none of the Co–Co pairs at 5.72 Å, all at 6.56 Å and all at 7.42 Å", "energy_meV_per_magnetic_atom": -1.9}, {"order": "the ground state's order (spins opposed in all of the Co–Co pairs at 5.72 Å, all at 6.56 Å and none at 7.42 Å)", "energy_meV_per_magnetic_atom": -1.9}, {"order": "spins opposed in half of the Co–Co pairs at 5.72 Å, half at 6.56 Å and all at 7.42 Å", "energy_meV_per_magnetic_atom": -0.9}, {"order": "spins opposed in half of the Co–Co pairs at 5.72 Å, half at 6.56 Å and none at 7.42 Å", "energy_meV_per_magnetic_atom": -0.9}, {"order": "parallel spins", "energy_meV_per_magnetic_atom": 0}]}, "structure": {"cell": {"a": 12.098, "b": 8.601, "c": 9.905, "beta": 118.34}, "sites": [["Cd", "4e", 0, 0.5485, 0.25], ["Co", "4c", 0.25, 0.25, 0], ["P", "8f", 0.0067, 0.225, 0.473], ["P", "8f", 0.1915, -0.0003, 0.6978], ["O", "8f", 0.0477, 0.3649, 0.4236], ["O", "8f", 0.0539, 0.2437, 0.9252], ["O", "8f", 0.0848, 0.124, 0.1742], ["O", "8f", 0.1251, 0.1122, 0.5531], ["O", "8f", 0.2094, 0.5855, 0.3243], ["O", "8f", 0.2301, 0.0821, 0.8433]], "relaxed_in": "r²SCAN+U (U = 2.3 eV on Co)", "starting_structure": "a calculated one from the Materials Project"}, "ground_state": {"method": "r²SCAN+U", "program": "dft", "energy_above_hull_meV_per_atom": 0}, "notes_on_the_results": {"notes": ["By their coarse meshes of k-points, the list's energies can be several meV off.", "Spins are opposed in all of the Co–Co pairs at 5.72 Å and in all at 6.56 Å. The spins form alternating (001) layers, 4.4 Å apart.", "This is the lowest state found from seven collinear starts. The list's distances and energies, per Co, are from rougher runs with fewer k-points, on the structure relaxed from parallel spins. With the full k-points, and relaxed only where that promised a gain, this state lies 1.9 meV per Co below parallel spins. Relaxing this order promised next to no gain, so its structure is the one to which the parallel start relaxed. The list leaves out further states, from 0.0 up.", "The electrons with a U may settle in several states, and this is the lowest that a search found in this cell."]}}